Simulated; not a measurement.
{"material": "amorphous SiO₂/largely crystalline HfO₂ with an oxide layer of 75% Pr and 25% P", "family": "dipole layers between amorphous silica and largely crystalline hafnia", "design": {"dopant": "Pr", "codopant": "P", "share": 25}, "added_cations_1e14_per_cm2": {"P": 1.81, "Pr": 5.44}, "method": "Learned potentials made this structure. NEP89 quenched the two films, and PET-MAD relaxed them, and then, with every mass set to 25 u, melted the middle of the stack at 5000 K, held it at 3200 K for 4.5 ps, cooled it to 1400 K in 9 ps and then to 100 K, and relaxed it. r²SCAN in our DFT code at 500 eV (PAW, Γ point, dipole correction) then relaxed it for up to 12 steps, towards 0.12 eV/Å. Atoms tagged 0 stayed where the potentials put them, and those tagged 2 moved as one body. The undoped stacks' and crystalline oxides' values were calculated beforehand in our DFT code, with the same PAW files. A threshold shift is the vacuum step of a blank, which is the same stack with a layer of HfO₂, less this stack's. The learned potential is poor for open 4f shells, so it melted La in place of Pr, and only the DFT relaxation tells the two apart. There Pr is trivalent, with its 4f electrons held in the core, so their levels are left out of the gap. In trials with P alone, no chain of bonds joined the silica to the hafnia in 3 of 16 cells. The shift of such a cell is that of two separate faces with the oxide between them, and not of a bonded gate stack.", "check_against_measurements": "This method missed its check: for six elements, differences between mean shifts were 0.32 V off, where 0.25 was allowed and predicting no change gives 0.44. That supports a large change's direction, and not its size. The other quantities are unchecked. No measured shift was compared for P. No measured shift was compared for Pr.", "limits": "There is no silicon channel, gate metal or fixed charge, and the layer was put at the interface by hand. The potentials have no explicit long-range electrostatics. PET-MAD's energies favour large dipoles more than r²SCAN's do, so it probably exaggerates differences between layers. The slab's free faces can set its gap. The melt's height is fixed by an assumed volume for each oxide, which the added thickness mostly repeats.", "note": "This is one small glass. Its step scatters from glass to glass by 0.6 to 1.2 V, depending on the layer, so only the mean of many is a prediction. A state's shares are as our DFT code divides it among the atoms, and another division would give other shares.", "caution": "Some of these results are doubtful; see the notes after them.", "zero_of_the_shifts": "The blank only adds HfO₂ to HfO₂, which should shift nothing, yet its vacuum step lies 0.26 ± 0.05 V from that of the stack with no layer, for an unknown cause. So the zero of these shifts is unsure by about that much, and those from the blank were mostly more negative than the measured ones.", "threshold_shift_of_all_cells_V": {"mean": -0.484, "standard_error": 0.085, "cells": 127, "mean_from_the_stack_with_no_layer": -0.223}, "r2SCAN": {"vacuum_step_hafnia_less_silica_eV": 1.408, "slab_gap_eV": 1.807, "highest_filled_state_shares": {"O": 0.95, "Si": 0.0, "Hf": 0.04, "P": 0.0, "Pr": 0.0}, "lowest_empty_state_shares": {"O": 0.55, "Si": 0.45, "Hf": 0.0, "P": 0.0, "Pr": 0.0}, "threshold_shift_V": -3.048, "largest_force_left_eV_per_angstrom": 0.112, "dopants": {"P": {"effective_coordination_number": 3.87, "oxygen_bond_angstrom": 1.533, "share_of_its_oxygens_on_Si": 0.14, "share_of_its_oxygens_on_Hf": 0.14}, "Pr": {"effective_coordination_number": 5.64, "oxygen_bond_angstrom": 2.413, "share_of_its_oxygens_on_Si": 0.32, "share_of_its_oxygens_on_Hf": 0.57}}, "Si_O_Si_bridges": 43, "oxygens_on_one_Si": 9, "O_O_bonds": 0}, "HSE06_on_that_structure": {"vacuum_step_hafnia_less_silica_eV": 1.383, "slab_gap_eV": 2.801}, "structure_from_the_learned_potentials": {"cell_angstrom": [10.5, 10.5, 30.0], "elements": "O O Si O Si O Si O O O O Si O Si O O Si O O O O O O Si O O O O Si O O O Si Si Si O O Si O O Si O Si O O Si Si O O Si O Si Si O Si Si O O O O O O O O O O O Si O O Si Si O O Hf Hf O O O Hf Hf O O O O Hf Hf O Hf O Hf Hf O O O O O O O Hf Hf O O O O O O O O O Hf Hf O O O Hf Hf O O Hf O Hf O O O O Hf O Hf Hf O Hf Hf O O O O O Hf O Hf O O O O P O O P O O O O Pr O O O O Pr Pr O Pr O O Pr Pr", "tags": "0000110011101101010100000011000010000101101100111010111101000110010010101112212211121221222121112122111121111221121212222122211122211222121212211111111111111111111111", "positions_angstrom": [[2.664, 7.051, 7.65], [5.564, 3.476, 8.121], [6.219, 0.589, 7.151], [2.446, 10.055, 9.061], [5.344, 2.416, 11.453], [6.396, 9.433, 9.95], [6.163, 3.412, 6.62], [1.375, 8.033, 5.617], [9.844, 9.952, 13.417], [6.749, 6.851, 10.233], [10.468, 7.629, 12.378], [8.824, 4.387, 7.439], [4.599, 1.766, 12.714], [5.447, 8.593, 13.708], [7.292, 1.156, 8.263], [0.651, 5.317, 11.292], [5.41, 6.345, 6.127], [4.225, 7.459, 9.799], [6.736, 7.254, 5.818], [1.527, 8.889, 14.204], [0.376, 8.959, 7.868], [8.032, 5.595, 8.118], [9.531, 3.603, 8.679], [0.558, 3.048, 8.701], [3.46, 4.846, 8.699], [6.916, 9.828, 6.416], [5.554, 1.243, 10.324], [6.79, 9.304, 14.241], [0.179, 8.973, 6.27], [4.008, 6.889, 5.433], [3.392, 2.081, 8.721], [5.607, 4.732, 5.803], [0.582, 3.662, 11.556], [7.649, 8.38, 6.609], [3.836, 6.4, 8.577], [9.908, 4.815, 6.298], [5.872, 1.86, 6.154], [0.012, 8.498, 13.799], [5.21, 6.528, 7.726], [1.301, 7.741, 10.12], [8.286, 2.226, 11.814], [7.77, 8.082, 8.219], [5.672, 8.054, 10.516], [9.372, 6.859, 10.032], [9.162, 8.438, 5.971], [3.307, 0.58, 8.099], [7.987, 6.812, 9.192], [9.7, 7.7, 14.946], [9.488, 3.266, 11.541], [0.934, 4.253, 6.192], [1.433, 3.037, 12.725], [4.21, 3.451, 8.985], [6.899, 0.519, 9.816], [3.755, 6.67, 16.188], [1.548, 8.724, 8.923], [9.469, 0.771, 14.312], [0.987, 2.714, 5.571], [4.506, 3.522, 10.586], [1.383, 4.032, 7.722], [1.86, 5.415, 5.559], [4.829, 0.07, 7.847], [1.161, 2.996, 10.16], [8.167, 0.946, 10.753], [2.594, 0.757, 6.644], [7.766, 3.491, 6.639], [6.861, 2.976, 11.694], [0.278, 0.039, 5.764], [2.464, 6.873, 6.03], [5.369, 8.26, 12.083], [0.528, 1.597, 7.952], [0.15, 6.823, 11.026], [1.073, 1.298, 6.423], [4.7, 5.512, 18.901], [4.812, 3.512, 20.875], [8.672, 5.304, 20.334], [2.464, 8.76, 24.146], [0.993, 8.763, 22.753], [10.151, 3.591, 20.868], [8.964, 8.771, 22.546], [2.466, 1.758, 24.146], [8.686, 8.781, 20.394], [10.071, 10.472, 20.908], [7.694, 3.413, 20.248], [1.318, 0.011, 24.567], [2.114, 1.801, 18.6], [2.465, 5.256, 24.144], [10.381, 3.509, 23.03], [2.002, 5.27, 18.985], [7.718, 5.262, 24.13], [3.763, 7.009, 24.516], [5.128, 7.01, 23.04], [3.544, 1.756, 20.405], [3.761, 0.009, 24.521], [10.097, 1.748, 18.946], [4.857, 1.559, 18.867], [0.939, 7.086, 17.112], [8.964, 1.76, 22.548], [2.34, 3.415, 20.594], [0.996, 5.259, 22.747], [5.125, 0.01, 23.043], [3.448, 5.257, 20.455], [10.074, 7.011, 20.824], [2.318, 0.075, 20.587], [10.014, 8.797, 18.911], [3.71, 8.764, 22.56], [7.379, 5.538, 18.742], [7.552, 7.05, 20.724], [4.861, 10.44, 20.898], [2.082, 8.759, 18.863], [6.24, 8.762, 22.747], [5.129, 3.509, 23.04], [0.891, 3.55, 19.155], [10.006, 5.287, 18.771], [6.242, 1.758, 22.754], [6.863, 2.968, 16.527], [10.383, 7.011, 23.029], [3.443, 8.768, 20.472], [9.015, 7.014, 24.498], [6.572, 0.008, 24.565], [7.717, 8.762, 24.132], [8.968, 5.262, 22.545], [6.088, 7.029, 19.226], [1.318, 3.51, 24.567], [9.013, 0.013, 24.509], [3.714, 1.757, 22.56], [2.333, 7.041, 20.711], [0.836, 10.474, 19.166], [4.248, 9.544, 14.216], [7.719, 1.759, 24.136], [10.38, 0.013, 23.033], [3.762, 3.506, 24.516], [5.936, 10.33, 18.964], [8.85, 1.811, 20.487], [6.242, 5.262, 22.746], [6.573, 3.514, 24.561], [1.32, 7.008, 24.562], [4.866, 7.057, 20.929], [9.012, 3.512, 24.501], [0.911, 7.025, 19.186], [3.714, 5.256, 22.56], [1.492, 1.726, 16.525], [0.996, 1.762, 22.751], [6.574, 7.012, 24.56], [7.593, 0.276, 20.111], [7.338, 8.668, 18.783], [5.208, 6.548, 15.86], [8.506, 1.648, 13.31], [5.464, 7.04, 14.398], [6.816, 4.053, 15.433], [8.529, 0.472, 15.568], [6.247, 10.456, 17.001], [3.114, 1.407, 15.47], [6.324, 3.387, 14.193], [10.192, 5.468, 16.291], [4.725, 8.699, 18.884], [5.571, 5.006, 15.939], [8.054, 4.916, 15.402], [6.144, 7.268, 16.826], [8.034, 8.905, 16.38], [2.467, 8.664, 16.334], [0.943, 10.416, 17.089], [2.457, 0.953, 13.354], [0.38, 1.457, 14.772], [0.788, 3.55, 16.998], [5.952, 1.04, 14.98], [5.993, 3.632, 18.655]]}, "structure_after_r2SCAN": {"cell_angstrom": [10.5, 10.5, 30.0], "elements": "O O Si O Si O Si O O O O Si O Si O O Si O O O O O O Si O O O O Si O O O Si Si Si O O Si O O Si O Si O O Si Si O O Si O Si Si O Si Si O O O O O O O O O O O Si O O Si Si O O Hf Hf O O O Hf Hf O O O O Hf Hf O Hf O Hf Hf O O O O O O O Hf Hf O O O O O O O O O Hf Hf O O O Hf Hf O O Hf O Hf O O O O Hf O Hf Hf O Hf Hf O O O O O Hf O Hf O O O O P O O P O O O O Pr O O O O Pr Pr O Pr O O Pr Pr", "tags": "0000110011101101010100000011000010000101101100111010111101000110010010101112212211121221222121112122111121111221121212222122211122211222121212211111111111111111111111", "positions_angstrom": [[2.664, 7.051, 7.65], [5.564, 3.476, 8.121], [6.219, 0.589, 7.151], [2.446, 10.055, 9.061], [5.322, 2.461, 11.429], [6.413, 9.47, 9.884], [6.163, 3.412, 6.62], [1.375, 8.033, 5.617], [9.571, 10.074, 13.283], [6.708, 6.891, 10.22], [10.341, 7.711, 12.357], [8.824, 4.387, 7.439], [4.575, 1.774, 12.653], [5.273, 8.786, 13.606], [7.292, 1.156, 8.263], [0.628, 5.368, 11.296], [5.41, 6.345, 6.127], [4.205, 7.503, 9.75], [6.736, 7.254, 5.818], [1.273, 9.109, 14.143], [0.376, 8.959, 7.868], [8.032, 5.595, 8.118], [9.531, 3.603, 8.679], [0.558, 3.048, 8.701], [3.46, 4.846, 8.699], [6.916, 9.828, 6.416], [5.547, 1.281, 10.293], [6.605, 9.497, 14.14], [0.179, 8.973, 6.27], [4.008, 6.889, 5.433], [3.392, 2.081, 8.721], [5.607, 4.732, 5.803], [0.586, 3.71, 11.547], [7.649, 8.38, 6.609], [3.836, 6.4, 8.577], [9.908, 4.815, 6.298], [5.872, 1.86, 6.154], [-0.228, 8.659, 13.742], [5.21, 6.528, 7.726], [1.252, 7.777, 10.146], [8.24, 2.326, 11.759], [7.77, 8.082, 8.219], [5.647, 8.122, 10.473], [9.349, 6.855, 10.015], [9.162, 8.438, 5.971], [3.307, 0.58, 8.099], [7.962, 6.813, 9.2], [9.401, 7.888, 14.851], [9.494, 3.308, 11.509], [0.934, 4.253, 6.192], [1.47, 3.118, 12.687], [4.21, 3.451, 8.985], [6.898, 0.556, 9.818], [3.477, 6.917, 15.968], [1.52, 8.746, 8.957], [9.296, 0.887, 14.232], [0.987, 2.714, 5.571], [4.471, 3.559, 10.572], [1.383, 4.032, 7.722], [1.86, 5.415, 5.559], [4.829, 0.07, 7.847], [1.167, 3.035, 10.148], [8.166, 1.013, 10.73], [2.594, 0.757, 6.644], [7.766, 3.491, 6.639], [6.832, 3.082, 11.554], [0.278, 0.039, 5.764], [2.464, 6.873, 6.03], [5.256, 8.436, 11.981], [0.528, 1.597, 7.952], [0.092, 6.862, 11.055], [1.073, 1.298, 6.423], [4.324, 5.765, 18.677], [4.438, 3.78, 20.63], [8.282, 5.555, 20.119], [2.072, 9.028, 23.924], [0.602, 9.031, 22.53], [9.761, 3.856, 20.643], [8.572, 9.04, 22.323], [2.074, 2.026, 23.923], [8.313, 9.03, 20.186], [9.689, 10.723, 20.683], [7.312, 3.659, 19.994], [0.926, 0.28, 24.344], [1.776, 2.088, 18.42], [2.073, 5.524, 23.921], [9.99, 3.778, 22.808], [1.629, 5.516, 18.782], [7.327, 5.53, 23.908], [3.371, 7.277, 24.294], [4.736, 7.279, 22.818], [3.179, 2.025, 20.186], [3.37, 0.278, 24.299], [9.74, 2.003, 18.73], [4.505, 1.828, 18.644], [0.632, 7.333, 16.933], [8.573, 2.029, 22.326], [1.951, 3.673, 20.41], [0.605, 5.527, 22.525], [4.734, 0.279, 22.821], [3.074, 5.506, 20.239], [9.679, 7.288, 20.586], [1.941, 0.347, 20.371], [9.596, 9.077, 18.638], [3.319, 9.033, 22.338], [7.02, 5.808, 18.52], [7.161, 7.293, 20.529], [4.479, 10.695, 20.668], [1.683, 9.008, 18.7], [5.848, 9.03, 22.525], [4.737, 3.778, 22.818], [0.526, 3.8, 18.964], [9.639, 5.532, 18.55], [5.85, 2.027, 22.531], [6.605, 3.223, 16.344], [9.992, 7.279, 22.807], [3.069, 9.027, 20.263], [8.623, 7.282, 24.276], [6.18, 0.277, 24.343], [7.325, 9.03, 23.91], [8.576, 5.531, 22.323], [5.708, 7.278, 19.026], [0.926, 3.779, 24.345], [8.622, 0.282, 24.286], [3.322, 2.026, 22.337], [1.953, 7.291, 20.507], [0.455, 10.736, 18.97], [4.039, 9.717, 14.051], [7.328, 2.028, 23.914], [9.988, 0.282, 22.811], [3.37, 3.774, 24.294], [5.564, 10.594, 18.768], [8.473, 2.066, 20.27], [5.85, 5.53, 22.524], [6.181, 3.782, 24.339], [0.929, 7.276, 24.339], [4.477, 7.332, 20.702], [8.621, 3.78, 24.279], [0.544, 7.266, 18.995], [3.322, 5.525, 22.338], [1.278, 1.98, 16.374], [0.604, 2.03, 22.529], [6.182, 7.281, 24.338], [7.221, 0.537, 19.901], [6.944, 8.915, 18.62], [4.93, 6.766, 15.682], [8.311, 1.808, 13.28], [5.236, 7.22, 14.219], [6.52, 4.301, 15.245], [8.365, 0.648, 15.502], [5.981, 10.686, 16.832], [2.957, 1.6, 15.414], [6.05, 3.622, 14.004], [9.829, 5.673, 16.166], [4.324, 8.962, 18.625], [5.262, 5.22, 15.775], [7.724, 5.204, 15.176], [5.858, 7.502, 16.638], [7.772, 9.113, 16.355], [2.202, 8.871, 16.316], [0.696, 10.681, 16.911], [2.37, 0.969, 13.369], [0.223, 1.572, 14.589], [0.469, 3.781, 16.768], [5.871, 1.254, 14.824], [5.619, 3.9, 18.447]]}, "notes_on_the_results": {"known_limit": "Where our DFT code holds a lanthanide's 4f shell in the core, it uses pslibrary's PAW files with an added f projector. That projector was set by agreement with VASP, so a repeat in VASP isn't wholly independent. "}, "run_times": ["melt and quench of 2 cells with the learned potential PET-MAD, 64 runs (166 atoms): 2,110 to 5,185 s each on 4 vCPUs (AMD EPYC, Intel Xeon).", "r²SCAN relaxation in our DFT code, 127 runs (166 atoms): 153 to 1,042 s each on 16 vCPUs (AMD EPYC, Intel Xeon).", "HSE06 single point in our DFT code, 4 runs (166 atoms): 473 to 722 s each on 16 vCPUs (AMD EPYC)."]}